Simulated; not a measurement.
{"formula": "IrPdCuGa", "space_group": "F-43m", "property": "Bader charges", "method": {"name": "r²SCAN, with Bader's analysis of the density", "program": "our DFT code", "known_error": "In our tests on over 100 crystals, our DFT code's and VASP's mean charges of an element differed by 0.01 e in the median, and by about 0.3 e at most, in perchlorates, where our DFT code's match a calculation with all the electrons."}, "notes": ["A Bader charge is not an oxidation state: in a salt it's usually smaller, and in an alloy it also counts how the atoms share the space.", "Our own script averages the atoms' charges, and gives any maximum of the density on a bond between two like atoms of a non-metal or metalloid to those atoms.", "Electrons between the atoms, as in an electride, count as an atom's unless the density has a maximum there.", "The values leave out spin–orbit coupling."], "structure": {"cell": {"a": 5.994}, "sites": [["Ir", "4a", 0, 0, 0], ["Pd", "4b", 0.5, 0.5, 0.5], ["Cu", "4c", 0.25, 0.25, 0.25], ["Ga", "4d", 0.75, 0.75, 0.75]], "relaxed_in": "r²SCAN", "starting_structure": "a calculated one from the Alexandria database"}, "values": {"mean_charges_e": {"Ir": -0.75, "Pd": -0.31, "Cu": 0.3, "Ga": 0.76}, "mean_basin_volumes_Å3": {"Ir": 18.1, "Pd": 15.1, "Cu": 10.2, "Ga": 10.5}}, "ground_state": {"method": "r²SCAN", "program": "our DFT code", "energy_above_hull_meV_per_atom": 34, "magnetic_order": "none"}, "run_times": {"this_property": ["Our DFT code, r²SCAN single point with Bader charges (4 atoms, 16×16×16 k-mesh): 18 s on 4 vCPUs (AMD EPYC)."]}}